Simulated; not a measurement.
{"material": "amorphous Sn₇₃Zn₂₀W₇ oxide", "family": "amorphous oxide semiconductors", "design": {"base": "Sn", "second": "W", "second_percent": 7, "third": "Zn", "third_percent": 20, "fourth": null, "fourth_percent": 0}, "nominal_atomic_percent": {"O": 65.16, "Sn": 25.44, "W": 2.44, "Zn": 6.97}, "method": "One cell of this glass, which learned potentials quenched from the melt and DFT then relaxed. One cell's values scatter about the glass's. Springs kept the hot anions from pairing. So fast a quench leaves more disorder than a real glass has, and the composition may really crystallise or unmix. VASP then calculated the cells in r²SCAN+rVV10 at one k-point, without spin. A cell counts as relaxed if no force is over 0.15 eV/Å. A learned potential proposes how the ions follow a strain or a field, and directions in which it slides are pinned. That can leave one cell's modulus a fifth too high. The moduli are Voigt's averages, an upper bound. Neighbours are counted within 1.32 times the cation's usual distance to its three nearest anions, and their means are over the cations. The mean bond length averages each kind of bond's median. The formation energy is from the elements' crystals and molecules, whose runs had their own cutoff and k-meshes, with no correction. The electrons' responses are plain r²SCAN's. The spectrum is of independent electrons on a finer mesh, with the empty bands raised by HSE06's shift. Tauc's line is fitted where α is 30,000 to 200,000 per cm, and no gap is given where it ends well below the cells' lowest transitions. The index is at 633 nm, from ε∞ in a finite field, with that spectrum's dispersion.", "check_against_measurements": {"summary": "Against measurements on dense films and bulk glasses of oxides and oxynitrides, this method's mean error, and its root-mean-square error in a change, were: density 1% low and 5% (45 cases); Young's modulus 18% low and 21% (29 cases); index 1% high and 3% (34 cases); dielectric constant κ 3% low and 37% (76 cases); Tauc gap 13% low and 23% (31 cases, and 1 with no value). Over amorphous materials of all sorts, they were 1% high and 2% for 50 bond lengths, and 1% high and 13% for 53 coordination numbers. No formation energy or thermal conductivity was compared.", "properties": {"density": {"bar": "met", "least_change_taken_as_resolved": "12%"}, "Young's modulus": {"bar": "missed, with an error in a change of 21% (23% among films), against a bar of 11% and 64% for predicting no change", "least_change_taken_as_resolved": "26%"}, "refractive index": {"bar": "missed, with an error in a change of 4.1% among films, against a bar of 3.5% and 19% for predicting no change", "least_change_taken_as_resolved": "7%"}, "dielectric constant κ": {"bar": "missed, with an error in a change of 37% (45% among films), against a bar of 15% and 90% for predicting no change", "least_change_taken_as_resolved": "57%"}, "mean bond length": {"bar": "missed, with an error in a change of 2.7% among films, against a bar of 2% and 22% for predicting no change", "least_change_taken_as_resolved": "4%"}, "mean coordination number": {"bar": "missed, with an error in a change of 13% (15% among films), against a bar of 10% and 69% for predicting no change", "least_change_taken_as_resolved": "17%"}}}, "atoms_in_the_cell": {"O": 66, "Sn": 25, "W": 3, "Zn": 7}, "density_g_per_cm3": 6.331, "youngs_modulus_gpa": 110.935, "mean_coordination": 5.314, "mean_bond_length_angstrom": 2.025, "formation_energy_ev_per_atom": -1.779, "bulk_modulus_gpa": 109.974, "shear_modulus_gpa": 41.646, "failures": [], "structure_from_the_learned_potential": {"cubic_cell_side_angstrom": 10.979, "positions_angstrom": {"O": [[7.889, 7.78, 6.441], [1.98, 3.759, 7.762], [3.862, 5.46, 4.369], [1.529, 5.911, 6.021], [2.443, 2.597, 10.36], [5.374, 10.566, 0.859], [4.631, 5.352, 7.008], [3.469, 9.607, 3.267], [5.788, 0.633, 3.907], [6.2, 9.425, 9.647], [1.545, 0.803, 4.067], [9.842, 3.155, 8.904], [6.577, 5.138, 2.251], [1.095, 9.637, 5.524], [3.9, 6.762, 2.066], [8.706, 0.061, 0.307], [0.285, 5.37, 2.875], [9.099, 3.231, 0.554], [2.337, 9.044, 8.129], [0.599, 8.944, 10.224], [3.302, 8.006, 5.881], [8.41, 8.959, 8.78], [7.267, 4.302, 7.365], [5.722, 9.349, 7.101], [0.482, 7.339, 8.341], [8.598, 6.937, 3.608], [0.831, 10.467, 1.617], [2.773, 6.333, 8.576], [3.829, 2.683, 6.466], [10.744, 1.69, 6.365], [2.475, 10.806, 10.354], [5.82, 7.834, 4.073], [9.758, 4.534, 6.501], [7.631, 2.366, 2.513], [1.924, 0.862, 7.754], [10.445, 9.113, 3.376], [0.038, 0.908, 10.158], [8.519, 10.21, 5.253], [2.88, 4.218, 2.12], [6.342, 6.833, 8.604], [10.474, 10.067, 7.703], [4.477, 5.343, 10.423], [9.08, 8.538, 0.495], [4.004, 2.598, 3.983], [0.589, 2.556, 1.853], [9.672, 0.801, 2.95], [4.93, 3.035, 9.007], [4.5, 0.522, 8.664], [1.621, 6.531, 0.158], [1.483, 3.679, 4.848], [7.118, 4.604, 9.997], [8.317, 1.713, 5.317], [6.435, 7.783, 0.919], [9.39, 4.013, 4.026], [10.532, 7.205, 5.566], [7.086, 1.887, 10.375], [9.412, 6.169, 9.726], [6.178, 3.505, 4.756], [3.874, 0.173, 5.732], [5.178, 3.15, 1.421], [3.61, 8.311, 10.336], [8.233, 0.882, 8.32], [3.029, 1.341, 1.871], [6.163, 1.452, 6.641], [1.828, 7.625, 3.483], [7.797, 9.85, 2.478]], "Sn": [[2.104, 2.569, 3.258], [4.372, 10.205, 10.14], [9.08, 1.626, 10.03], [3.862, 7.662, 3.977], [9.289, 0.446, 6.719], [1.325, 7.873, 6.476], [8.011, 3.671, 5.558], [3.171, 2.24, 8.484], [9.151, 8.37, 4.809], [1.973, 6.064, 2.145], [7.181, 9.624, 0.443], [6.918, 7.051, 2.678], [3.036, 4.598, 6.154], [1.466, 9.778, 3.508], [4.979, 4.217, 3.186], [10.947, 5.221, 4.851], [1.547, 1.182, 0.562], [8.705, 4.74, 8.673], [9.907, 8.026, 9.644], [1.015, 10.5, 8.907], [5.46, 4.932, 8.716], [7.766, 0.597, 3.664], [7.008, 3.4, 0.721], [9.839, 10.056, 1.716], [9.65, 2.784, 2.439]], "W": [[6.939, 8.33, 7.869], [4.925, 1.557, 5.415], [2.06, 7.465, 9.621]], "Zn": [[4.429, 0.116, 2.484], [4.78, 6.959, 0.342], [0.197, 3.211, 7.431], [1.345, 0.648, 5.932], [6.257, 1.504, 8.642], [3.834, 9.59, 6.868], [3.691, 3.76, 0.273]]}}, "structure_relaxed_by_dft": {"cubic_cell_side_angstrom": 10.97, "positions_angstrom": {"O": [[7.916, 7.799, 6.464], [1.979, 3.773, 7.771], [3.868, 5.467, 4.378], [1.531, 5.917, 6.016], [2.432, 2.592, 10.351], [5.366, 10.558, 0.85], [4.649, 5.346, 7.003], [3.472, 9.596, 3.26], [5.777, 0.646, 3.899], [6.197, 9.412, 9.631], [1.537, 0.801, 4.057], [9.813, 3.123, 8.868], [6.585, 5.131, 2.251], [1.105, 9.632, 5.511], [3.892, 6.746, 2.063], [8.719, 0.019, 0.275], [0.27, 5.375, 2.867], [9.096, 3.22, 0.542], [2.329, 9.033, 8.126], [0.595, 8.937, 10.232], [3.308, 8.01, 5.874], [8.436, 8.923, 8.833], [7.255, 4.292, 7.361], [5.735, 9.349, 7.098], [0.486, 7.335, 8.347], [8.59, 6.921, 3.64], [0.831, 10.455, 1.614], [2.789, 6.32, 8.559], [3.819, 2.693, 6.466], [10.74, 1.692, 6.324], [2.466, 10.793, 10.344], [5.823, 7.818, 4.046], [9.741, 4.55, 6.499], [7.619, 2.359, 2.502], [1.905, 0.872, 7.762], [10.433, 9.106, 3.383], [0.031, 0.907, 10.151], [8.499, 10.218, 5.237], [2.861, 4.222, 2.122], [6.361, 6.82, 8.595], [10.468, 10.07, 7.657], [4.477, 5.333, 10.415], [9.083, 8.482, 0.56], [3.988, 2.604, 3.976], [0.58, 2.553, 1.846], [9.662, 0.808, 2.933], [4.928, 3.025, 9.015], [4.486, 0.517, 8.644], [1.603, 6.535, 0.154], [1.47, 3.69, 4.841], [7.128, 4.591, 9.988], [8.302, 1.734, 5.31], [6.434, 7.776, 0.908], [9.37, 4.022, 4.014], [10.529, 7.207, 5.569], [7.072, 1.861, 10.385], [9.464, 6.094, 9.768], [6.157, 3.502, 4.738], [3.846, 0.19, 5.712], [5.166, 3.151, 1.423], [3.612, 8.305, 10.321], [8.218, 0.852, 8.312], [3.026, 1.345, 1.864], [6.155, 1.458, 6.633], [1.815, 7.619, 3.47], [7.778, 9.853, 2.476]], "Sn": [[2.088, 2.566, 3.258], [4.363, 10.2, 10.125], [9.063, 1.613, 10.018], [3.861, 7.658, 3.971], [9.279, 0.463, 6.7], [1.329, 7.875, 6.472], [7.988, 3.69, 5.542], [3.165, 2.244, 8.479], [9.147, 8.373, 4.823], [1.955, 6.067, 2.131], [7.177, 9.615, 0.442], [6.94, 7.046, 2.662], [3.036, 4.612, 6.162], [1.47, 9.77, 3.501], [4.959, 4.229, 3.172], [10.936, 5.231, 4.849], [1.544, 1.18, 0.559], [8.709, 4.731, 8.654], [9.906, 7.968, 9.713], [0.99, 10.488, 8.9], [5.468, 4.919, 8.713], [7.76, 0.604, 3.663], [6.995, 3.395, 0.719], [9.832, 10.044, 1.723], [9.639, 2.794, 2.43]], "W": [[6.95, 8.34, 7.895], [4.914, 1.575, 5.401], [2.059, 7.46, 9.595]], "Zn": [[4.43, 0.126, 2.484], [4.774, 6.954, 0.336], [0.21, 3.191, 7.412], [1.369, 0.641, 5.929], [6.253, 1.491, 8.631], [3.849, 9.602, 6.864], [3.674, 3.76, 0.268]]}}, "run_times": ["melt and quench on the learned potential PET-MAD-S 1.6 (with VASP's single points, to correct its pressure), 6 runs (100 to 101 atoms): 2,964 to 6,046 s each on 16 vCPUs (AMD EPYC).", "r²SCAN+rVV10 relaxation in VASP, 6 runs (100 to 101 atoms): 702 to 5,874 s each on 16 vCPUs (AMD EPYC, Intel Xeon).", "r²SCAN response to a field in VASP, 4 runs (100 to 101 atoms): 2,558 to 3,570 s each on 16 vCPUs (AMD EPYC, Intel Xeon).", "r²SCAN+rVV10 force constants in VASP, 4 runs (100 to 101 atoms): 1,111 to 2,173 s each on 16 vCPUs (AMD EPYC, Intel Xeon).", "r²SCAN+rVV10 elastic constants in VASP, 6 runs (100 to 101 atoms): 2,099 to 4,628 s each on 16 vCPUs (AMD EPYC, Intel Xeon).", "HSE06 levels in VASP, 4 runs (100 to 101 atoms): 200 to 396 s each on 16 vCPUs (AMD EPYC, Intel Xeon).", "r²SCAN optical spectrum in VASP, 4 runs (100 to 101 atoms): 1,519 to 2,283 s each on 16 vCPUs (AMD EPYC)."]}